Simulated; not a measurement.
{"defect": "Y in place of Hf", "place": "0.6 Å into the amorphous HfO₂ from interface 2, amorphous InGa₃Zn₂O₈ over amorphous HfO₂", "stack": "amorphous HfO₂ on amorphous InGa₃Zn₂O₈", "series": ["an impurity on one Hf site of amorphous HfO₂ (at atom Hf169) in a stack of amorphous HfO₂ on amorphous InGa₃Zn₂O₈, by its element"], "model": "The clean cell has 260 atoms and is 11.0 × 11.0 Å in the plane. It repeats 14 Å of amorphous InGa₃Zn₂O₈ and 12 Å of amorphous HfO₂, with no vacuum. The periodic stack has 14 Å of amorphous InGa₃Zn₂O₈ and 12 Å of amorphous HfO₂, with two abrupt interfaces and no hydrogen. Both glasses were melted and quenched together, with walls to keep their cations from mixing, on the learned potential NEP89, and then annealed on the learned potential PET-MAD, while a restraint kept the layers from polarising along the normal. This one was chosen from 8 that r²SCAN relaxed, by their energies, gaps, built-in fields and odd coordinations. It was quenched as InGaZnO₄, and Ga then replaced half of the In, evenly in depth and on the sites with fewer neighbours. r²SCAN aged it by keeping whichever of 601 local disturbances lowered it, and relaxed its atoms and its period at a fixed area. The glass rearranged on that replacement, with atoms moving by up to 2.3 Å, so a site may have other neighbours than in the InGaZnO₄ stack. It is one model of many possible local structures.", "method": "Plane-wave PAW DFT in our DFT code, with waves that fade out about a cutoff of 510 eV and end at 561, the one k-point (¼, ¼, ¼) and 0.01 eV of Gaussian smearing. The meta-GGA r²SCAN and the screened hybrid HSE06 each relaxed all the atoms, at a fixed lattice. The learned potential PET-MAD, which knows no charge, relaxed 44 starts near this site and proposed 11 forms. Rough neutral single points, and then the relaxed states' orbitals, suggested which charges could be stable with the Fermi level between about -0.2 and 4.5 eV on HSE06's scale below. No charge past ±4 was tried, nor past ±2 in a cell that differs from the clean one only by an O atom or an added H. r²SCAN relaxed the likeliest forms, and some that were built by rule, with the charge +1, 0 or −1. In each charge that it held, it also relaxed any new form among the lowest two that another learned potential found from those forms and 32 or more distortions. That search had two rounds, whose starts and forms are counted together, repeats included. The second had more and other distortions, and handed up to twice as many forms to r²SCAN. HSE06 relaxed the lowest of them and further starts, with the charge +1, 0 or −1. Each charge's lowest state was then solved again, in every functional, with a free spin and a search for lower electronic states. A charge counts only if it stays at the defect. Its periodic images are removed by this study's own solution of Komsa and Pasquarello's model, with a Gaussian charge and a fitted dipole between layers of calculated permittivity, lined up at the far atoms. As a check, HSE06 relaxed each state again in a cell of twice the area, without that search. A layer's band edges are calculated apart, in the same functional on a k-mesh, and lined up by the potential at its inner atoms. They are the bulk material's, and lack a thin layer's confinement, though a monolayer's are those of the lone sheet. A crystal's have r²SCAN's shift from spin–orbit coupling, which nothing else has, and a glass's lie in the tails of its bands. No energy has vibrations or temperature.", "known_errors": "Against 10 measured levels of dangling bonds at Si and SiC under SiO₂, HSE06 was 0.58 eV off on average (28% of the gap). That failed our check, as it did no better between like cases than predicting no change. On Si its +1/0 levels were on average 0.31 eV too low (28%), and its 0/−1 levels 0.13 eV too high (12%). On SiC those of a C adatom over a second-layer C, which may not be the measured centre, were 2.01 eV too high (62%). Against 46 measured levels of main-group defects in bulk crystals, placed in the middle of such stacks' channels, HSE06 gave a value for 43, and was 0.13 eV off on average (7% of the gap). That missed our marks, but beat predicting no change between like cases. Against 24 measured levels of transition metals placed likewise, HSE06 was 0.18 eV off on average (13% of the gap). That passed our check. Against 9 measured levels in insulators, which are less surely assigned, HSE06 gave a value for 7, and was 0.54 eV off on average (8% of the insulator's calculated gap), mostly too low. That missed our marks, but beat predicting no change between like cases. Against 36 measured valence offsets at insulators, HSE06 was 0.73 eV off on average (36% of their size), mostly too low. That missed our marks, but beat predicting no change between like cases. HSE06's isotropic hyperfine couplings were a median of 22% from 9 measured ones. That missed our marks, but beat predicting no change between like cases. A 4×4 k-mesh moved r²SCAN's formation energies of seven defects by up to 0.03 eV (about 1%) in a stack on Si that is 12 Å wide, and a Si vacancy's by 0.18 eV (about 5%) in one of 11 Å. The search for forms had one round unless the method says two, and it can miss a lower one, above all in a glass. After one round, a harder search put some charge over 0.1 eV lower in r²SCAN in 18 of 70 random defects, by 0.55 eV on average (19% of those formation energies) and up to 1.3. After two, a third round did so in 8 of 50 others, by 0.47 eV on average (23% of those formation energies) and up to 1.0. A state with fewer than two unpaired electrons had our DFT code's light search for lower electronic states, and its standard one lowered none of 180 such states. In 139 defects, VASP's r²SCAN levels on the same structures differed by 0.02 eV on average (0.8% of the first layer's HSE06 gap).", "notes": ["In HSE06's charge +1 the stack's own anions have bonded to each other (O186–O230), which takes two holes. A level that makes such a bond may be the stack's own, and the search reaches it beside only some defects.", "The defect may have further levels in its own layer's wider gap, since a charge whose orbital lies in the bands of amorphous InGa₃Zn₂O₈ can't be kept on it here.", "In HSE06 the valence band of amorphous HfO₂ reaches into the gap of amorphous InGa₃Zn₂O₈, to 0.07 eV, so a level or a Fermi level under that lies in that band.", "In the cell of twice the area, the stack rearranged far from the defect in charge +1, so that gives no check."], "conventions": "Edges, levels and orbitals count from each functional's own valence edge of amorphous InGa₃Zn₂O₈, where that layer comes nearest to the defect. A formation energy has the Fermi level there, and exchanges atoms with hcp Y and hcp Hf. A solid element has its r²SCAN structure, a dense k-mesh, and no spin unless it's Cr, Mn, Fe, Co or Ni. A hybrid's energy for a metal is a doubtful zero, as the program often warned there of an unstable state, and its search lowered Co and Ni by 0.1 to 0.3 eV an atom. Atoms keep their numbers in the clean stack. The near atoms' places count from the defect's centre, with z across the layers. Each is at its periodic image nearest that, so a bond may cross the cell's edge. An IAO charge is an atom's charge in our DFT code's intrinsic atomic orbitals. A distortion includes any shift of whole layers against each other, which so small a cell can exaggerate.", "the_site_in_the_clean_stack_in_HSE06": {"atoms": [{"atom": "Hf169", "bonds_angstrom": ["O 1.991", "O 2.019", "O 2.087", "O 2.107", "O 2.166", "O 2.169"], "iao_charge": 1.53}]}, "band_edges_eV": {"HSE06": {"amorphous InGa₃Zn₂O₈": {"valence": 0.0, "conduction": 2.86}, "amorphous HfO₂": {"valence": 0.07, "conduction": 5.62}}, "HISS": {"amorphous InGa₃Zn₂O₈": {"valence": 0.0, "conduction": 3.81}, "amorphous HfO₂": {"valence": 0.14, "conduction": 6.49}}, "TASK": {"amorphous InGa₃Zn₂O₈": {"valence": 0.0, "conduction": 2.71}, "amorphous HfO₂": {"valence": -0.09, "conduction": 5.23}}, "r²SCAN": {"amorphous InGa₃Zn₂O₈": {"valence": 0.0, "conduction": 1.71}, "amorphous HfO₂": {"valence": -0.07, "conduction": 4.37}}}, "lowest held charges as the Fermi level rises through the gap of amorphous InGa₃Zn₂O₈": {"HSE06": ["+1", "−1"], "HISS": ["+1", "−1"], "TASK": ["+1", "−1"], "r²SCAN": ["+1", "−1"]}, "charge_transition_levels": [{"charges": "+1/0", "eV": {"HSE06": 1.8, "HISS": 2.43, "TASK": 0.69, "r²SCAN": 0.61}, "against amorphous InGa₃Zn₂O₈": {"in the gap": ["HSE06", "HISS", "TASK", "r²SCAN"]}, "in_HSE06": {"both_charges_can_be_the_lowest": false, "note": "The two charges differ in their bonds, so the distortion and any relaxation energy include that rebonding, which may have a barrier.", "from the edges of amorphous InGa₃Zn₂O₈, eV": {"over_valence": 1.8, "under_conduction": 1.06}, "from the edges of amorphous HfO₂, eV": {"over_valence": 1.73, "under_conduction": 3.82}}}, {"charges": "+1/−1", "eV": {"HSE06": 1.45, "HISS": 1.97, "TASK": 0.47, "r²SCAN": 0.49}, "against amorphous InGa₃Zn₂O₈": {"in the gap": ["HSE06", "HISS", "TASK", "r²SCAN"]}, "in_HSE06": {"both_charges_can_be_the_lowest": true, "mass_weighted_distortion_angstrom_root_u": 21.3, "that without the shift of the whole amorphous InGa₃Zn₂O₈ against the rest": 19.2, "note": "The two charges differ in their bonds, so the distortion and any relaxation energy include that rebonding, which may have a barrier.", "from the edges of amorphous InGa₃Zn₂O₈, eV": {"over_valence": 1.45, "under_conduction": 1.42}, "from the edges of amorphous HfO₂, eV": {"over_valence": 1.38, "under_conduction": 4.18}}}, {"charges": "0/−1", "eV": {"HSE06": 1.09, "HISS": 1.51, "TASK": 0.26, "r²SCAN": 0.37}, "against amorphous InGa₃Zn₂O₈": {"in the gap": ["HSE06", "HISS", "TASK", "r²SCAN"]}, "in_HSE06": {"both_charges_can_be_the_lowest": false, "mass_weighted_distortion_angstrom_root_u": 4.3, "from the edges of amorphous InGa₃Zn₂O₈, eV": {"over_valence": 1.09, "under_conduction": 1.77}, "from the edges of amorphous HfO₂, eV": {"over_valence": 1.02, "under_conduction": 4.53}, "at the fixed atoms of charge 0": {"vertical_level_eV": 2.58, "relaxation_energy_eV": 1.49}, "at the fixed atoms of charge −1": {"vertical_level_eV": 0.15, "relaxation_energy_eV": 0.94}, "eV in a cell of twice the area": 1.01}}], "U = E(q+1) + E(q−1) − 2E(q), in eV, by q": {"0": {"HSE06": -0.71, "HISS": -0.91, "TASK": -0.43, "r²SCAN": -0.24}}, "charge_states": [{"charge": "+1", "formation_energy_eV": {"HSE06": 0.66, "HISS": 0.21, "r²SCAN": 1.67}, "in_HSE06": {"net_spin_moment_mu_B": 0, "atoms": [{"atom": "Y261", "bonds_angstrom": {"O244": 2.131, "O86": 2.2, "O62": 2.221, "O94": 2.242, "O98": 2.299, "O186": 2.491}, "iao_charge": 1.22}, {"atom": "Ga7", "bonds_angstrom": {"O133": 1.813, "O224": 1.841, "O74": 1.846, "O225": 1.911}, "bond_angles_degrees": [87.5, 90.1, 103.6, 114.0, 127.1, 128.8], "iao_charge": 1.07, "iao_charge_in_the_clean_stack": 1.06}, {"atom": "O107", "bonds_angstrom": {"Ga13": 1.987, "Hf152": 2.089, "Ga10": 2.1}, "bond_angles_degrees": [89.2, 101.2, 144.7], "iao_charge": -0.82, "iao_charge_in_the_clean_stack": -0.79}, {"atom": "Ga13", "bonds_angstrom": {"O102": 1.865, "O110": 1.909, "O222": 1.935, "O206": 1.97, "O107": 1.987}, "iao_charge": 1.01, "iao_charge_in_the_clean_stack": 1.02}, {"atom": "O231", "bonds_angstrom": {"Zn44": 1.935, "In32": 2.095, "In24": 2.115}, "bond_angles_degrees": [100.3, 106.3, 130.9], "iao_charge": -0.97, "iao_charge_in_the_clean_stack": -0.94}, {"atom": "In32", "bonds_angstrom": {"O231": 2.095, "O70": 2.129, "O192": 2.228, "O75": 2.232, "O93": 2.285, "O233": 2.492}, "iao_charge": 1.2, "iao_charge_in_the_clean_stack": 1.19}, {"atom": "O230", "bonds_angstrom": {"O186": 1.434, "Zn50": 2.054, "Hf155": 2.103}, "bond_angles_degrees": [103.9, 109.1, 126.1], "iao_charge": -0.51, "iao_charge_in_the_clean_stack": -1.03}, {"atom": "Zn44", "bonds_angstrom": {"O231": 1.935, "O110": 1.977, "O134": 2.022, "O186": 2.04}, "bond_angles_degrees": [78.0, 99.1, 107.0, 107.3, 121.8, 145.2], "iao_charge": 1.53, "iao_charge_in_the_clean_stack": 1.52}], "new_bonds_angstrom": {"Ga35–O186": 2.06, "O62–Y261": 2.22, "O67–Hf155": 2.14, "O86–Y261": 2.2, "O94–Y261": 2.24, "O98–Y261": 2.3, "Hf152–O184": 2.19, "Hf175–O189": 2.55, "Hf178–O242": 2.64, "O186–O230": 1.43, "O186–Y261": 2.49, "O244–Y261": 2.13}, "broken_bonds_angstrom": {"Ga7–O107": 2.71, "Ga13–O231": 2.65, "In32–O230": 2.84, "Zn44–O230": 2.67, "Zn53–O67": 2.77, "O67–Hf145": 4.21, "Hf153–O184": 3.65}, "largest_move_of_a_host_atom_angstrom": {"within 5 Å": 1.33, "beyond": 0.48}, "included_correction_for_periodic_images_eV": 0.04, "near_atoms_angstrom": {"Y261": [-0.05, -0.03, 0.16], "O244": [-0.34, 1.47, -1.32], "O94": [1.23, -1.62, -0.77], "O86": [-1.58, -1.2, -0.9], "O62": [-1.4, 0.95, 1.63], "O98": [-0.29, -1.94, 1.42], "O186": [1.36, 1.47, 1.57], "Hf148": [-0.49, -3.0, -0.56], "O208": [0.6, -0.33, -3.25], "Hf141": [2.42, -0.61, -2.23], "Zn53": [2.55, -2.25, 0.49], "Ga35": [-0.23, 2.23, 2.64], "O189": [2.16, 1.54, -2.27], "Hf149": [-0.71, 3.35, -0.83], "In38": [-1.41, -0.82, 3.15], "Zn44": [2.19, 0.1, 2.83], "O134": [0.35, 0.33, 3.62], "O230": [2.45, 2.4, 1.49], "O110": [2.36, -1.81, 2.32], "Hf155": [2.93, 2.45, -0.55], "O133": [-3.05, -2.05, 2.25], "O74": [-2.23, -3.81, 0.13], "Ga7": [-3.59, -2.66, 0.63], "O233": [-4.38, 0.51, 1.35], "O224": [-4.33, -1.73, -0.77], "O231": [4.07, 0.54, 3.01], "Hf152": [5.18, -0.17, -0.09], "Ga10": [-4.39, -0.79, 2.75], "O75": [-3.7, 2.77, 2.55], "O192": [4.98, 2.1, 0.17], "Zn50": [2.45, 4.32, 2.23], "O107": [5.1, -1.54, 1.49], "Ga13": [4.08, -2.11, 3.1], "O206": [3.35, -1.46, 4.81], "In32": [5.14, 2.23, 2.39], "O225": [-4.88, -4.03, 0.29], "O102": [4.12, -3.97, 3.16], "In24": [4.28, 0.44, 5.11], "O70": [4.45, 4.15, 3.0], "O222": [-5.25, -1.83, 4.04], "O93": [-5.4, 2.08, 4.62]}}, "higher_forms_without_the_electronic_search": {"r²SCAN": [{"eV_higher": 0.39, "net_spin_moment_mu_B": 0, "new_bonds_angstrom": {"Ga35–O186": 2.24, "O62–Y261": 2.27, "O86–Y261": 2.19, "O94–Y261": 2.19, "O98–Y261": 2.35, "O186–O230": 1.48, "O186–Y261": 2.51, "O244–Y261": 2.11}, "broken_bonds_angstrom": {"Ga13–O231": 2.52, "In32–O230": 2.7, "Zn44–O230": 2.63, "O67–Hf145": 3.3}}, {"eV_higher": 0.64, "net_spin_moment_mu_B": 0, "new_bonds_angstrom": {"Ga10–O231": 2.12, "Ga35–O186": 1.97, "Zn44–O67": 2.01, "O62–Y261": 2.24, "O67–Hf155": 2.28, "O86–Y261": 2.18, "O94–Y261": 2.26, "O98–Y261": 2.26, "O134–O186": 1.46, "Hf152–O184": 2.2, "O186–Y261": 2.72, "O244–Y261": 2.17}, "broken_bonds_angstrom": {"Ga13–O231": 2.55, "Ga35–O134": 2.66, "Zn44–O134": 2.91, "Zn53–O67": 2.55, "O67–Hf145": 4.26, "Hf153–O184": 3.67, "Hf155–O186": 3.99}}, {"eV_higher": 1.07, "net_spin_moment_mu_B": 0, "new_bonds_angstrom": {"Ga7–O98": 2.17, "Zn49–O215": 2.19, "O62–Y261": 2.33, "O86–O98": 1.48, "O86–Y261": 2.38, "O94–Y261": 2.19, "O98–Y261": 2.3, "O106–Hf162": 2.5, "O108–Hf148": 2.36, "O186–Y261": 2.16, "O244–Y261": 2.11}, "broken_bonds_angstrom": {"Ga13–O107": 2.49, "In38–O98": 3.66, "Ga40–O123": 2.74, "Zn49–O98": 5.49, "O94–Hf141": 3.34, "O98–Hf148": 3.28}}]}}, {"charge": "0", "formation_energy_eV": {"HSE06": 2.46, "HISS": 2.63, "r²SCAN": 2.28}, "in_HSE06": {"net_spin_moment_mu_B": 1, "atoms": [{"atom": "Y261", "bonds_angstrom": {"O244": 2.114, "O94": 2.201, "O86": 2.218, "O186": 2.238, "O62": 2.296, "O98": 2.351}, "iao_charge": 1.2}, {"atom": "O230", "bonds_angstrom": {"Zn50": 1.991, "Hf155": 2.141, "In32": 2.275}, "bond_angles_degrees": [101.0, 105.4, 107.0], "iao_charge": -0.75, "iao_charge_in_the_clean_stack": -1.03}, {"atom": "O186", "bonds_angstrom": {"Zn44": 1.964, "Hf155": 2.124, "Y261": 2.238}, "bond_angles_degrees": [111.3, 123.5, 124.8], "iao_charge": -0.81, "iao_charge_in_the_clean_stack": -0.92}], "new_bonds_angstrom": {"O62–Y261": 2.3, "O86–Y261": 2.22, "O94–Y261": 2.2, "O98–Y261": 2.35, "O186–Y261": 2.24, "O244–Y261": 2.11}, "largest_move_of_a_host_atom_angstrom": {"within 5 Å": 0.34, "beyond": 0.12}, "hirshfeld_spins": {"O230": 0.51, "O186": 0.37}, "hyperfine_couplings_MHz": [{"atom": "O230", "isotope": "O-17", "isotropic": -72.9, "principal_values": [-251.6, 15.9, 17.1]}, {"atom": "O186", "isotope": "O-17", "isotropic": -72.2, "principal_values": [-201.4, -7.8, -7.3]}, {"atom": "O70", "isotope": "O-17", "isotropic": -15.3, "principal_values": [-33.2, -6.3, -6.2]}, {"atom": "Y261", "isotope": "Y-89", "isotropic": -16.2, "principal_values": [-23.7, -12.5, -12.5]}], "localised_orbitals": [{"eV": 2.3, "spin": "down", "filling": 0.0, "share_on_the_near_atoms": 0.38, "largest_shares": {"O230": 0.43, "O186": 0.32}}], "included_correction_for_periodic_images_eV": -0.01, "near_atoms_angstrom": {"Y261": [0.0, 0.0, 0.0], "O244": [-0.42, 1.53, -1.4], "O94": [1.17, -1.64, -0.89], "O86": [-1.61, -1.19, -0.94], "O186": [1.79, 1.07, 0.82], "O62": [-1.29, 1.0, 1.62], "O98": [-0.18, -1.89, 1.39], "Hf148": [-0.56, -3.0, -0.55], "Zn53": [2.53, -2.07, 0.46], "O189": [2.52, 1.21, -1.82], "In38": [-1.23, -0.76, 3.04], "O208": [0.6, -0.31, -3.3], "Zn44": [2.36, 0.3, 2.53], "Ga35": [-0.22, 2.27, 2.71], "O134": [0.52, 0.54, 3.49], "Hf149": [-0.77, 3.4, -0.82], "Hf141": [2.54, -0.84, -2.39], "Hf155": [2.86, 2.55, -0.26], "O230": [2.96, 2.51, 1.88], "Zn50": [2.52, 4.41, 2.31], "In32": [5.14, 2.25, 2.44]}}, "change of HSE06's formation energy in a cell of twice the area, eV": 0.0}, {"charge": "−1", "formation_energy_eV": {"HSE06": 3.55, "HISS": 4.14, "r²SCAN": 2.65}, "in_HSE06": {"net_spin_moment_mu_B": 0, "atoms": [{"atom": "Y261", "bonds_angstrom": {"O186": 2.125, "O244": 2.131, "O94": 2.234, "O86": 2.234, "O62": 2.303, "O98": 2.351}, "iao_charge": 1.18}], "new_bonds_angstrom": {"O62–Y261": 2.3, "O86–Y261": 2.23, "O94–Y261": 2.23, "O98–Y261": 2.35, "O186–Y261": 2.12, "O244–Y261": 2.13}, "largest_move_of_a_host_atom_angstrom": {"within 5 Å": 0.28, "beyond": 0.11}, "included_correction_for_periodic_images_eV": 0.05, "near_atoms_angstrom": {"Y261": [-0.03, -0.03, 0.0], "O186": [1.77, 0.89, 0.64], "O244": [-0.45, 1.52, -1.4], "O94": [1.17, -1.69, -0.92], "O86": [-1.63, -1.26, -0.98], "O62": [-1.29, 1.0, 1.63], "O98": [-0.19, -1.93, 1.37], "Hf148": [-0.54, -3.04, -0.55], "Zn53": [2.51, -2.05, 0.48], "O189": [2.56, 1.16, -1.84], "In38": [-1.23, -0.75, 3.04], "O208": [0.58, -0.33, -3.3], "Zn44": [2.41, 0.46, 2.42], "Ga35": [-0.23, 2.27, 2.72], "Hf149": [-0.75, 3.39, -0.81], "O134": [0.52, 0.55, 3.49], "Hf141": [2.54, -0.86, -2.39]}}, "change of HSE06's formation energy in a cell of twice the area, eV": -0.08}], "to_add_to_HSE06's_formation_energies_eV": {"with Hf from amorphous HfO₂ that is in equilibrium with the element O": -10.39}, "agreement_of_the_functionals": {"formation_energies_of_one_sign": "3 of 3"}, "run_times": ["r²SCAN relaxation in our DFT code (260 atoms): 227 s on 16 vCPUs (AMD EPYC).", "search of the defect's forms with the learned potential PET-MAD, 2 runs (260 atoms): 225 to 447 s each on 16 vCPUs (AMD EPYC).", "r²SCAN single point with a search for lower states in our DFT code (260 atoms): 201 s on 32 vCPUs (AMD EPYC).", "r²SCAN rough single points on the proposed forms in our DFT code, 3 runs (260 atoms): 82 to 335 s each on 16 vCPUs (AMD EPYC 9755, Intel Xeon 6975P-C).", "r²SCAN relaxation in our DFT code, 11 runs (260 atoms): 15 to 36 s each on one H100.", "relaxations with a learned potential, and not DFT, 6 runs (260 atoms): 8 to 23 s each on one shared H100.", "r²SCAN single point with a search for lower states in our DFT code, 4 runs (260 atoms): 19 to 20 s each on one H100.", "HSE06 relaxation in our DFT code (260 atoms): 405 s on 32 vCPUs (AMD EPYC).", "HSE06 single point with a search for lower states in our DFT code (260 atoms): 1,134 s on 32 vCPUs (AMD EPYC).", "HSE06 relaxation in our DFT code, 8 runs (260 to 520 atoms): 27 to 213 s each on one H100.", "HSE06 single point with a search for lower states in our DFT code, 5 runs (260 atoms): 63 to 230 s each on one H100.", "HISS single point with a search for lower states in our DFT code, 3 runs (260 atoms): 89 to 112 s each on one H100.", "HISS single point with a search for lower states in our DFT code (260 atoms): 1,857 s on 32 vCPUs (Intel Xeon).", "TASK single point with a search for lower states in our DFT code, 3 runs (260 atoms): 20 to 21 s each on one H100.", "TASK single point with a search for lower states in our DFT code (260 atoms): 219 s on 32 vCPUs (AMD EPYC).", "HSE06 relaxation in our DFT code (520 atoms): 54 s on one H200."]}